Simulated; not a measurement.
{"formula": "MgGeO3", "space_group": "Cmcm", "property": "point defect", "of": {"defect": "interstitial H"}, "method": {"name": "r²SCAN supercell at one k-point, searched from several starting structures in PBEsol, corrected for its size, and set against HSE06's band edges", "program": "VASP 6.6.1, with our DFT code for the band edges and the permittivity, and pydefect 0.10.1 for the correction", "known_error": "This sort of defect wasn't checked systematically, but donors' levels deeper than 0.1 eV were 0.4 eV from measured ones on average, and anion vacancies' 0.6 eV; formation energies were 0.5 eV off for Schottky and Frenkel pairs, nearly all in halides, and a like calculation of neutral oxygen vacancies was 0.8 eV off."}, "notes": ["Charges from +1 to −1 were calculated, in a supercell of 120 atoms whose images lie 10.9 Å apart. There, at one mean-value k-point, away from Γ, VASP relaxed twelve defect structures with PBEsol, and then, with r²SCAN, the best at each charge that the defect held. A relaxation stops, often at its first step in the second functional, once it is predicted to gain under 4 meV more in the first or 8 meV in the second, and that gain is counted. One that runs out of steps may have up to 50 meV left. The size correction (after Kumagai and Oba) uses a static permittivity of 11 to 36 by axis.", "Only its likeliest places were calculated, so a lower one may have been missed. Only the nearest neighbours are listed, so longer bonds may be left out. HSE06 often makes so wide a gap too narrow, by a few tenths of an eV or, in the widest, by over 2 eV, so levels may lie further from one edge or both than is given, and one just inside the true gap may be missed. The edges' error also passes into the formation energies of charged states, and of those with a shallow or localised carrier.", "The remaining notes are on the crystal's structure and ground state.", "The gap in r²SCAN is typically 20 to 30% too narrow, by our tests."], "caution": "Some of these results are doubtful; see the notes after them.", "values": {"host_band_gap_eV": 4.73, "stable_charges": [1, 0], "further_charges_may_be_stable": true, "transition_levels": [{"charges": "+1/0", "above_valence_band_eV": null, "below_conduction_band_eV": null}], "formation_energy_with_fermi_level_at_valence_band_top_eV": {"+1": -1.77, "0": null, "-1": 7.91}, "formation_energy_with_fermi_level_in_mid_gap_eV": 0.6, "growth_for_these_energies": {"favours_the_defect": "most", "chemical_potentials_from_elements_at_0_K_eV": {"H": -0.71}, "in_equilibrium_with": ["H₂ gas at 1000 K and 1 bar"]}, "unpaired_electrons": {"+1": 0, "0": 1}}, "structure": {"cell": {"a": 2.809, "b": 9.342, "c": 6.931}, "sites": [["Mg", "4c", 0, 0.26, 0.25], ["Ge", "4a", 0, 0, 0], ["O", "4c", 0, 0.9169, 0.25], ["O", "8f", 0, 0.3691, 0.5599]], "relaxed_in": "r²SCAN", "starting_structure": "a calculated one from the Materials Project"}, "ground_state": {"method": "r²SCAN", "program": "our DFT code", "energy_above_hull_meV_per_atom": 140, "magnetic_order": "none"}, "notes_on_the_results": {"notes": ["Aligned by the mean electrostatic potential, HSE06's valence-band top lies 0.85 eV below r²SCAN's, and its conduction-band bottom 0.23 eV above r²SCAN's, whose gap is 3.65 eV with the supercell's settings. Unless it is said below, a deep level stays put while those edges move, so its depth changes by that edge's shift.", "It isn't known whether the defect can turn negative.", "At a charge of +1, it has 2 O at 1.11 to 1.31 Å. At a charge of 0 the defect has the localised electron. 39% of its orbital is on one Ge, with 45% in all on five O nearby. The Ge's 6 bonds to O, of 1.87 to 1.98 Å, lengthen by between 0.00 and 0.41 Å.", "At a charge of −1 it or the atoms near it can rearrange, but the best such structure that was found misses being stable by 0.40 eV where it comes nearest: it has 1 Ge at 1.47 Å and 1 Mg at 1.72 Å.", "The following capture's numbers are only for information, and aren't settled, since the energy of one of its two charges isn't. At a charge of 0 the defect can capture a hole from the valence-band top, which frees 4.55 eV. The atoms then move, by 2.5 amu^½ Å in mass-weighted distance, and give 1.85 eV to phonons, so the emission peaks at 2.69 eV. Of that relaxation, 0.38 eV is the correction for the cell's size, mostly for the ions' polarisation beyond it. The motion and its forces are only those within the cell. By the forces that set off that motion, the phonons' mean energy is 71 meV, and so the Huang–Rhys factor is 26. That makes the band 0.85 eV wide at half its height in the cold, and 0.91 eV at 300 K. The two states' parabolas cross 0.98 eV up, which is the classical barrier to capture without light. Any error in HSE06's gap passes into these energies.", "At a charge of 0 the electron is loosely trapped. In our tests such ones came out up to 1.1 eV deeper than in HSE06, so that charge's energy and levels aren't settled.", "These numbers aren't settled, and are only for information. With the Fermi level at the valence-band top, the formation energy came out at 2.78 eV at a charge of 0. A localised carrier's energy is from an orbital of the distorted cell without it, and moves with its band edge from r²SCAN to HSE06. Counted from the valence-band top, the runs put the level (+1/0) at 4.55 eV.", "H₂ is taken as no richer than at 1000 K and 1 bar, and all else is at 0 K. Steam and hydrogen's other gaseous compounds are counted only as solids at 0 K, so in a crystal that hydrogen reduces easily the true formation energy is higher. With the Fermi level less than 1.77 eV above the valence-band top its energy is below zero, so it would form until it had pushed the Fermi level back.", "The remaining notes are on the crystal's structure and ground state.", "The crystal lies 140 meV per atom above another structure of this formula, a measured one (COD 9000963) in space group C2/c."]}, "run_times": {"this_property": ["Our DFT code, r²SCAN single point (10 atoms, 120 k-points): 8 s on 4 vCPUs (AMD EPYC).", "Our DFT code, HSE06 single point with band energies (10 atoms, 81 k-points, bands at 4 k-points): 24 s on 16 vCPUs (AMD EPYC).", "Our DFT code, r²SCAN single point with band energies (10 atoms, 300 k-points, bands at 4 k-points): 18 s on 4 vCPUs (AMD EPYC).", "Our DFT code, r²SCAN DFPT Γ-point phonons, permittivity and Born charges with their ground state (10 atoms, 120 k-points, further k-points of its own for the field's response): 12 s on 16 vCPUs (AMD EPYC).", "pydefect, finite-size charge corrections, 16 runs: 2 to 3 s each on 4 vCPUs (AMD EPYC), summing to 36 s.", "Its runs, timed or not, include those on the perfect crystal, and any on an element, but not those behind its hull of competing phases."]}}